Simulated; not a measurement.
{"formula": "Ba2Zn3Al", "space_group": "Cm", "property": "orbital make-up of the electronic states", "method": {"name": "r²SCAN, with Löwdin's projections of the states", "program": "our DFT code", "known_error": "In our tests on 61 crystals, our DFT code and VASP agreed within 0.05 eV on a centre and 1 point on a share nine times in ten, but another choice of orbitals often changes a share by 10 to 60% of itself, and typically moves a centre by 0.1 eV, or by 0.3 for an early metal's d and 0.7 for a metal's p."}, "notes": ["Our DFT code projects the states on free atoms' orbitals, made orthogonal by Löwdin's method, and our own script averages over energy, so counts and shares are approximate.", "A shell's centre is the mean energy of the middle 80% of its filled states, over all its element's atoms, and its marks are the means around their 10% and 90% points. Its count includes its share of the bonds, so a formally empty shell has one too.", "In our tests against measurement (in arXiv:1505.05245 and arXiv:2007.11150), r²SCAN put the d states of Zn and Cd 1.6 to 3.2 eV too high.", "Energies are from the Fermi level, and states are counted down to −17 eV. A shell may have gaps between its marks, so its centre is a mean and needn't be a level. Weight in a distant band can pull a mark far out, and the centre too.", "Densities of states are of both spins, and are converged to about 5%, except beside narrow peaks and in dips. Those at the Fermi level are averaged over about 0.1 eV, so beside a steep edge they take in its tail.", "The rest of the states lies in shells that aren't named, such as most elements' outer s, or in no orbital, as between the atoms. Most metals' empty p shells aren't projected on, so their neighbours' counts and shares take in part of that weight.", "The empty d shell of Ba is projected on for the shares, and not for the counts.", "The d shell of Ba is wide enough to take in part of the neighbours' states, so its weight at the Fermi level can be too high.", "These states are calculated without spin–orbit coupling, which would split Ba 5p."], "values": {"filled_shells": {"Ba 5p": {"electrons_per_atom": 6.0, "centre_eV": -14.05, "lower_mark_eV": -14.4, "upper_mark_eV": -13.8}, "Zn 3d": {"electrons_per_atom": 10.0, "centre_eV": -7.28, "lower_mark_eV": -7.6, "upper_mark_eV": -7.0}, "Al 3p": {"electrons_per_atom": 3.5, "centre_eV": -1.78, "lower_mark_eV": -5.8, "upper_mark_eV": -0.4}}, "states_at_the_fermi_level_per_eV_per_atom": 0.69, "mean_states_per_eV_per_atom_in_ranges_from_the_fermi_level": {"−1.5 to 0 eV": 0.59, "−0.3 to 0 eV": 0.58, "0 to 0.3 eV": 0.71, "0 to 1.5 eV": 0.55}, "shares_at_the_fermi_level_percent": {"Ba 5d": 51, "Al 3p": 17, "Zn 3d": 1, "the rest": 31}, "states_at_the_fermi_level_per_eV_per_atom_of_its_element": {"Ba 5d": 1.06, "Zn 3d": 0.008, "Al 3p": 0.71}}, "structure": {"cell": {"a": 11.352, "b": 4.596, "c": 8.103, "beta": 128.76}, "sites": [["Ba", "2a", 0, 0, 0], ["Ba", "2a", 0.1183, 0, 0.6669], ["Zn", "2a", 0.3423, 0, 0.5111], ["Zn", "2a", 0.4141, 0, 0.2525], ["Zn", "2a", 0.7723, 0, 0.1551], ["Al", "2a", 0.7077, 0, 0.4192]], "relaxed_in": "r²SCAN", "starting_structure": "a calculated one from the Alexandria database"}, "ground_state": {"method": "r²SCAN", "program": "our DFT code", "energy_above_hull_meV_per_atom": 30, "magnetic_order": "none"}, "notes_on_the_results": {"notes": ["Within 1.5 eV of the Fermi level the density of states, per eV and atom and averaged over about 0.1 eV, is highest (0.85) at −0.60 eV. It stays above half of that from −1.38 to +1.33 eV. Within 1.5 eV of the Fermi level it is lowest (0.32) at the upper end of that range."]}, "run_times": {"this_property": ["Our DFT code, r²SCAN single point with density of states, 2 runs (6 atoms, 9×9×9 k-mesh, 16×16×16 k-mesh for the density of states): 76 to 86 s each on 16 vCPUs (AMD EPYC).", "Of these, the runs added for the analysis of the shells (methods run: r²SCAN) used 20 vCPU-minutes.", "Of these, the runs added for the analysis of the Fermi level (methods run: r²SCAN) used 23 vCPU-minutes.", "A calculation may also rest on runs that weren't added for it."]}}